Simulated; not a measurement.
{"formula": "Ba8AgO2", "space_group": "C2/c", "property": "magnetic moments under pressure", "method": {"name": "r²SCAN+rVV10, from cells of slightly less and more volume with the shape and atoms relaxed, at 0 K", "program": "dft", "known_error": "In our tests of r²SCAN on three strongly magnetic metals, the net moment's fall with pressure was within 12% of the measured one in two of them, but three times too small in YFe₂, and in 29 crystals whose d ln m/d ln V was 1 or more, another meta-GGA found no magnetic order in half, and typically differed by a factor of two in the rest."}, "notes": ["Its molecules, chains or layers are only weakly bound to one another, so the modulus, and any slope per GPa, is rough.", "The remaining notes are on the crystal's structure and ground state.", "r²SCAN+rVV10 can give a metal moments that are too large, or that the real one lacks, and can choose the wrong order."], "structure": {"cell": {"a": 21.65, "b": 9.412, "c": 14.663, "beta": 131.44}, "sites": [["Ba", "8f", 0.0583, 0.239, 0.1654], ["Ba", "8f", 0.0944, 0.2564, 0.6992], ["Ba", "8f", 0.1515, 0.4766, 0.5231], ["Ba", "8f", 0.1651, 0.04, 0.5385], ["Ag", "4e", 0, 0.9721, 0.25], ["O", "8f", 0.0928, 0.2543, 0.5254]], "relaxed_in": "r²SCAN+rVV10", "starting_structure": "a calculated one from the Alexandria database"}, "values": {"log_moment_slope_with_log_volume": -0.5, "hydrostatic_bulk_modulus_GPa": 10.0}, "ground_state": {"method": "r²SCAN+rVV10", "program": "dft", "energy_above_hull_meV_per_atom": 27, "magnetic_order": "ferromagnetic", "kind_of_order_is_decided_in_this_method": false}, "notes_on_the_results": {"notes": ["With 2% less and more volume (steps of 0.02 in ln V), and the shape and atoms relaxed, in the same magnetic order, the pressure changes by +0.21 and −0.19 GPa, which is a bulk modulus of 10.0 GPa. Each 1% of volume changes a by 0.26%, b by 0.27% and c by 0.46%, and the angles too.", "The integral of the spin density's size, which is 0.36 μB per atom, changes by +0.98% when squeezed and by −1.01% when stretched, so d ln m/d ln V is −0.50. The net moment changes by −0.091 and +0.091 μB per formula unit."]}, "run_times": {"this_property": ["r²SCAN+rVV10 relaxation in a fixed cell, 9 runs (22 atoms, 96 k-points, spin-polarised): from 4.3 min (3 steps) to 11 min (5 steps) on 16 vCPUs (Intel Xeon), summing to 72 min."]}}